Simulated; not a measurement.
{"formula": "K2Co(SeO3)2", "space_group": "C2/m", "property": "orbital make-up of the electronic states", "method": {"name": "r²SCAN+U (U = 2.3 eV on Co), with Löwdin's projections of the states", "program": "our DFT code", "known_error": "In our tests on eleven compounds of Cr to Ni, VASP's U, which acts on other orbitals than our DFT code's, gave the d states 1 to 9 points more of the valence edge, in one made the lowest empty state another band's, and moved the d states' centre up by up to 0.4 eV and the anion's p down by up to 0.6 in the five where those were compared, while another choice of orbitals often changes a share by 10 to 60% of itself."}, "notes": ["Our DFT code projects the states on free atoms' orbitals, made orthogonal by Löwdin's method, and our own script averages over energy, so counts and shares are approximate.", "A shell's centre is the mean energy of the middle 80% of its filled states, over all its element's atoms, and its marks are the means around their 10% and 90% points. Its count includes its share of the bonds, so a formally empty shell has one too.", "What a shell has below the lowest energy that is counted, as in the 2s bands of N, O and F, is left out, so its count can be short.", "Energies are from the valence-band top, and states are counted down to −12 eV, or −17 for K 3p. A shell may have gaps between its marks, so its centre is a mean and needn't be a level. Weight in a distant band can pull a mark far out, and the centre too.", "The U lowers the filled states of the shell that it acts on and raises the empty ones, so these figures depend on its size.", "The shares of the highest filled and the lowest empty state are means over any states that are degenerate with them. Those within 0.3 eV can differ, since a flatter band nearby can outweigh that state.", "The rest of the states lies in shells that aren't named, such as most elements' outer s, or in no orbital, as between the atoms. Most metals' empty p shells aren't projected on, so their neighbours' counts and shares take in part of that weight.", "These states are calculated without spin–orbit coupling, which would split Se 4p.", "The remaining notes are on the crystal's structure and ground state.", "In our tests on oxides, the gap in r²SCAN with a U missed measured ones by 0.5 eV on average, and was about as often too wide as too narrow.", "r²SCAN+U can choose the wrong magnetic order, or give one to a crystal that really has none."], "caution": "The crystal's structure or ground state is in some doubt; see the notes after the results.", "structure": {"cell": {"a": 9.587, "b": 5.515, "c": 6.942, "beta": 117.13}, "sites": [["K", "4i", 0.1939, 0, 0.5824], ["Co", "2a", 0, 0, 0], ["Se", "4i", 0.3696, 0, 0.107], ["O", "4i", 0.2496, 0, 0.2266], ["O", "8j", 0.0104, 0.2579, 0.7785]], "relaxed_in": "r²SCAN+U (U = 2.3 eV on Co)", "starting_structure": "a calculated one from the Materials Project"}, "values": {"filled_shells": {"K 3p": {"electrons_per_atom": 6.0, "centre_eV": -12.12, "lower_mark_eV": -12.4, "upper_mark_eV": -11.8}, "Co 3d": {"electrons_per_atom": 7.2, "centre_eV": -2.24, "lower_mark_eV": -4.8, "upper_mark_eV": -0.2}, "Se 4p": {"electrons_per_atom": 2.1, "centre_eV": -4.98, "lower_mark_eV": -6.3, "upper_mark_eV": -1.2}, "O 2p": {"electrons_per_atom": 5.0, "centre_eV": -2.78, "lower_mark_eV": -6.0, "upper_mark_eV": -0.7}}, "shares_within_0.3_eV_of_the_valence_band_top_percent": {"Co 3d": 52, "O 2p": 43, "Se 4p": 2, "the rest": 4}, "shares_within_0.3_eV_of_the_conduction_band_bottom_percent": {"Co 3d": 93, "O 2p": 4, "Se 4p": 1, "the rest": 2}, "shares_of_the_highest_filled_state_percent": {"Co 3d": 64, "O 2p": 33, "Se 4p": 1, "the rest": 2}, "shares_of_the_lowest_empty_state_percent": {"Co 3d": 91, "O 2p": 4, "Se 4p": 3, "the rest": 3}}, "ground_state": {"method": "r²SCAN+U", "program": "our DFT code", "energy_above_hull_meV_per_atom": 0, "magnetic_order": "antiferromagnetic"}, "notes_on_the_results": {"notes": ["The highest energy at which K 3p holds most of the states is −11.80 eV, and the next band begins 0.75 eV above that.", "The remaining notes are on the crystal's structure and ground state.", "The crystal's structure is within 0.1 Å of space group R-3m.", "The electrons with a U may settle in several states, and this is the lowest that a search found in this cell."]}, "run_times": {"this_property": ["Our DFT code, r²SCAN+U single point with density of states (22 atoms, 60 k-points, 630-point k-mesh for the density of states, spin-polarised): 5.8 min on 16 vCPUs (AMD EPYC)."]}}